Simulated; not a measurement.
{"material": "amorphous LaAlO₃", "defect": "interstitial Au", "method": "These results are calculated by density functional theory, in the hybrid HSE06 unless a key names another functional. The film is modelled by 6 periodic cells, with no surface, which were chosen from 8 for a low energy and a wide gap. First the learned potential PET-MAD-S 1.6 quenched them from the melt at about 60 K/ps, with springs to keep hot anions from pairing. r²SCAN then aged each by keeping whichever of over 100 local disturbances lowered it, and r²SCAN+rVV10 relaxed it to zero stress. Plain r²SCAN then relaxed its atoms once more. Each site is a random hollow of a cell. The film only relaxes about the defect, and isn't melted or annealed with it, so an impurity that was there during growth may be bonded otherwise. The search can move the defect by a bond or more, and to another place at each charge. Our plane-wave PAW DFT code relaxed each charge at fixed volume and spin, first in r²SCAN (500 eV) from distorted starts and from the neighbouring charges' structures, and then in HSE06 (450 eV) from the best of those, and at some sites also from the bond that two holes make in the cell with nothing added, at the k-point (¼, ¼, ¼), with Γ too for the band edges. Spin–orbit coupling and zero-point motion are left out. Charged cells have Kumagai and Oba's correction, and vertical levels that of Gake et al., both in our own code, with the film's dielectric constants from perturbation theory in r²SCAN, at Γ in one to three of its cells. A carrier that is trapped away from the defect gets a point charge of its own, even in a neutral cell. Where such a neutral has one pair and no spin, the defect's point charge is shifted by the dipole of the ions' moves. With a distant carrier the correction is rough, and can be off by more than the error stated below.", "known_error": "In our tests, mostly on vacancies, H and main-group guests in oxides and nitrides, a site's thermodynamic level in HSE06 moved by 0.05 eV in VASP at the same structures (root mean square), by 0.2 in a cell four times as large, and by 0.2 with 60% more starts, which moved a mean of six sites by 0.1. Most hardly moved, and a few by 1 eV or more. Those starts moved HSE06's vertical levels by 0.4 eV, and formation energies in both HSE06 and r²SCAN by 0.2, apart from two sites in Si₃N₄. Where we compared them, HSE06's gaps of such cells lay from about 1.5 eV under measured ones (SiO₂ and AlN) to about 1 over (Nb₂O₅), so whether a level near an edge is in a real film's gap isn't settled.", "check_against_measurements": "In HSE06, eleven vertical levels in amorphous oxides were 0.9 eV from measured absorption, photoemission and detrapping energies (root mean square), which misses our bar of 0.6, though an absorption also has the attraction that these leave out. The error in a change was 1.2 eV, against 2.1 for predicting none. HSE06's thermodynamic levels in two silicate glasses failed against redox potentials in melts: under 80% of pairs were in order, and changes were worse than predicting none. A melt compensates each charge and these cells don't, and the errors follow the defect's charge, by about 1 eV for each unit.", "definitions": "A level is the Fermi level at which two relaxed charges are equal in energy, whatever barrier lies between them. A vertical level keeps the atoms of its first charge, and has no attraction between electron and hole. Each method's edges are its own highest filled and lowest empty levels of the same cell with nothing added. They can be tail states, and they and the film's own traps can lie on the miscoordinated atoms that a fast quench leaves. U is the level at which a charge gains an electron less that at which it loses one. It is given only at sites where every carrier is on or beside the defect, and the spin on the Au changes in both steps with no bond between anions made or broken, so its mean needn't be the difference of the mean levels. A carrier counts as spread if under about half of it lies in a sphere of 15 atoms' volume. So small a cell can't hold a shallow, hydrogen-like state. A state with no unpaired electron is spin-restricted. Each method has its own state of each charge, which is the lowest that it found before any correction, except that one with a spread carrier has to be 0.7 eV lower to count, and one with a carrier trapped elsewhere 0.5 eV. Charges that weren't tried can be lower, as the film itself can trap further carriers. A bond is any contact within 0.45 Å of the covalent radii's sum that no third atom bridges at over 80°. But two cations, or two anions, that have two N or O neighbours in common count as bonded only if they share a filled orbital near the gap. Formation energies have the Fermi level at the method's own valence edge, and exchange atoms with fcc Au. They leave out what the glass itself gained, where undoing the defect shows a gain. If the Au held all the change, its formal valence would be the charge. An atom's spin or share is that in its Voronoi cell. Where a state lists contacts between the film's cations, two that have an N or O neighbour in common appear only if they share a filled orbital near the gap. A real bond can be missing from that list.", "charges_tried": ["+3", "+2", "+1", "0", "−1"], "site": "2 of 6", "place_angstrom": [11.29, 0.35, 4.43], "the_host_cells_atoms_by_number_of_bonds_in_r2scan": {"Al": {"4": 21}, "La": {"6": 4, "7": 9, "8": 5, "9": 3}, "O": {"3": 17, "4": 43, "5": 3}}, "structure_before_relaxing_made_from_the_r2scan_host": {"lattice_angstrom": [[11.411, -0.065, 0.473], [-0.072, 11.292, -0.058], [0.481, -0.054, 11.593]], "positions_angstrom": {"Al1": [11.92, 5.52, 1.99], "Al2": [7.65, 8.76, 8.84], "Al3": [3.62, 9.73, 10.02], "Al4": [2.26, 4.85, 5.57], "Al5": [9.8, 1.09, 1.59], "Al6": [4.79, 3.87, 7.69], "Al7": [2.15, 7.43, 3.64], "Al8": [1.24, 0.4, 2.74], "Al9": [10.94, 6.61, 10.83], "Al10": [7.54, 11.59, 9.66], "Al11": [1.24, 2.41, 1.08], "Al12": [5.51, 10.56, 7.52], "Al13": [8.91, 5.59, 6.35], "Al14": [5.72, 2.47, 2.83], "Al15": [5.04, 7.95, 3.65], "Al16": [11.21, 4.38, 7.81], "Al17": [11.03, 9.11, 3.89], "Al18": [5.98, 10.92, 4.45], "Al19": [9.51, 6.64, 3.52], "Al20": [9.07, 0.08, 4.43], "Al21": [2.03, 7.95, 8.75], "La22": [8.03, 2.12, 7.08], "La23": [11.22, 7.58, 7.05], "La24": [10.89, 3.4, 4.6], "La25": [10.33, 2.48, 10.2], "La26": [11.61, 0.79, 6.89], "La27": [2.59, 9.81, 5.88], "La28": [4.68, 11.22, 0.88], "La29": [6.4, 4.93, 4.74], "La30": [2.49, 4.85, 9.91], "La31": [4.94, 7.1, 7.62], "La32": [2.52, 1.21, 9.29], "La33": [8.25, 9.52, 1.08], "La34": [7.91, 5.55, 9.33], "La35": [8.18, 4.66, 1.39], "La36": [7.71, 8.44, 5.52], "La37": [4.89, 7.22, 0.02], "La38": [5.85, 3.12, 10.69], "La39": [0.9, 8.65, 0.45], "La40": [3.65, 1.87, 5.25], "La41": [10.57, 10.08, 9.61], "La42": [3.56, 4.71, 2.23], "O43": [9.11, 0.75, 8.87], "O44": [8.82, 0.12, 2.7], "O45": [9.65, 6.81, 5.29], "O46": [10.56, 2.89, 7.22], "O47": [4.68, 3.48, 3.88], "O48": [9.83, 9.89, 4.88], "O49": [9.22, 5.48, -0.69], "O50": [0.68, 5.33, 6.11], "O51": [7.92, 3.22, 9.22], "O52": [4.08, 0.08, 10.56], "O53": [10.43, 5.29, 2.9], "O54": [11.34, 1.49, 2.53], "O55": [7.36, 6.26, 6.75], "O56": [5.52, 7.23, 5.2], "O57": [8.68, 4.12, 5.49], "O58": [3.75, 9.01, 11.64], "O59": [9.81, 11.26, 0.18], "O60": [1.78, 3.25, 4.93], "O61": [10.53, 8.25, 11.41], "O62": [6.6, 7.56, 9.55], "O63": [9.93, 1.41, 5.13], "O64": [9.84, 5.5, 7.81], "O65": [6.07, 9.25, 0.84], "O66": [1.69, 0.32, 4.42], "O67": [11.75, 6.11, 0.35], "O68": [5.41, 0.83, 3.42], "O69": [0.8, 8.3, 4.4], "O70": [10.1, 8.11, 2.78], "O71": [1.58, 6.9, 2.04], "O72": [3.97, 3.02, 9.0], "O73": [4.21, 9.69, 8.34], "O74": [3.37, 7.13, 9.54], "O75": [4.88, 10.88, 5.86], "O76": [2.4, 1.2, 1.7], "O77": [0.5, 7.11, 8.93], "O78": [2.4, 7.83, 7.04], "O79": [4.92, 2.62, 1.3], "O80": [9.18, 8.35, 8.1], "O81": [8.06, 9.93, 10.06], "O82": [2.54, 0.83, 6.97], "O83": [7.84, 6.34, 3.25], "O84": [6.92, 0.94, 11.19], "O85": [3.41, 8.65, 3.8], "O86": [6.45, 0.52, 8.38], "O87": [5.79, 3.03, 6.52], "O88": [11.96, 4.01, 9.31], "O89": [1.6, 2.62, 10.98], "O90": [6.64, 9.19, 7.42], "O91": [9.86, 2.6, 12.53], "O92": [7.56, -0.02, 5.32], "O93": [5.54, 5.1, 8.67], "O94": [6.94, 5.09, 11.51], "O95": [2.67, 5.9, 4.26], "O96": [6.22, 9.33, 3.75], "O97": [4.9, 6.7, 2.41], "O98": [0.39, 9.89, 7.0], "O99": [1.85, 9.47, 9.71], "O100": [3.58, 5.05, -0.03], "O101": [11.72, 0.84, 9.28], "O102": [1.25, 4.02, 1.84], "O103": [11.96, 10.05, 2.72], "O104": [3.56, 4.73, 6.75], "O105": [7.18, 3.36, 3.02], "Au106": [11.29, 0.35, 4.43]}}, "gap_in_hse06_ev": 5.29, "gap_in_r2scan_ev": 4.23, "levels": [{"charges": "+3/+2", "above_valence_edge_in_hse06_ev": 1.56, "below_conduction_edge_in_hse06_ev": 3.73, "above_valence_edge_in_r2scan_ev": 0.08, "notes_on_hse06": ["Here a carrier lies mainly on the film's atoms beyond the defect's first neighbours at charge +3, in a trap that the film has anyway or that the defect made."]}, {"charges": "+2/+1", "above_valence_edge_in_hse06_ev": 0.76, "below_conduction_edge_in_hse06_ev": 4.53, "above_valence_edge_in_r2scan_ev": 0.18}, {"charges": "+1/0", "above_valence_edge_in_hse06_ev": 3.18, "below_conduction_edge_in_hse06_ev": 2.11, "above_valence_edge_in_r2scan_ev": 2.3}, {"charges": "0/−1", "above_valence_edge_in_hse06_ev": 2.43, "below_conduction_edge_in_hse06_ev": 2.86, "above_valence_edge_in_r2scan_ev": 1.66}, {"charges": "+3/+1", "above_valence_edge_in_hse06_ev": 1.16, "below_conduction_edge_in_hse06_ev": 4.13, "above_valence_edge_in_r2scan_ev": 0.13, "notes_on_hse06": ["Here a carrier lies mainly on the film's atoms beyond the defect's first neighbours at charge +3, in a trap that the film has anyway or that the defect made."]}, {"charges": "+1/−1", "above_valence_edge_in_hse06_ev": 2.81, "below_conduction_edge_in_hse06_ev": 2.49, "above_valence_edge_in_r2scan_ev": 1.98}], "vertical_levels": [{"from_charge": "+2", "to_charge": "+1", "above_valence_edge_in_hse06_ev": 2.15, "below_conduction_edge_in_hse06_ev": 3.15}, {"from_charge": "+1", "to_charge": "+2", "above_valence_edge_in_hse06_ev": -0.35, "below_conduction_edge_in_hse06_ev": 5.64, "notes_on_hse06": ["Here it lies within the valence band."]}, {"from_charge": "+1", "to_charge": "0", "above_valence_edge_in_hse06_ev": 4.96, "below_conduction_edge_in_hse06_ev": 0.33}, {"from_charge": "0", "to_charge": "+1", "above_valence_edge_in_hse06_ev": 1.74, "below_conduction_edge_in_hse06_ev": 3.55}, {"from_charge": "0", "to_charge": "−1", "above_valence_edge_in_hse06_ev": 3.96, "below_conduction_edge_in_hse06_ev": 1.33}, {"from_charge": "−1", "to_charge": "0", "above_valence_edge_in_hse06_ev": 1.16, "below_conduction_edge_in_hse06_ev": 4.13}], "u_by_charge_in_hse06_ev": {"+1": 2.42, "0": -0.75}, "states_in_hse06": [{"charge": "+3", "unpaired_electrons": 0, "carriers": "some trapped elsewhere in the film", "lowest_of_the_charges_tried_at_fermi_levels": "below 1.16 eV", "formation_energy_in_r2scan_ev": 0.71, "correction_included_in_hse06_ev": 1.65, "bonds_of_the_added_Au": "O at 2.04, O at 2.20, La at 3.54 Å", "new_bonds_between_anions": ["O43–O51 at 1.46 Å"], "trapped_pairs": [{"what": "two holes, in a new bond", "mainly_on": [{"atom": "O43", "from_the_added_atom_angstrom": 3.5, "bonds": "O at 1.46, Al at 1.85, La at 2.48, La at 2.56 Å"}, {"atom": "O51", "from_the_added_atom_angstrom": 4.8, "bonds": "O at 1.46, La at 2.58, La at 2.72, La at 2.84 Å"}]}], "other_minima": [{"uncorrected_energy_over_this_in_hse06_ev": 0.62, "unpaired_electrons": 2}, {"uncorrected_energy_over_this_in_hse06_ev": 0.82, "unpaired_electrons": 0, "carriers": "on or beside the defect"}, {"uncorrected_energy_over_this_in_hse06_ev": 1.03, "unpaired_electrons": 0, "carriers": "on or beside the defect"}], "unpaired_electrons_tried_in_either_method": [0, 2], "starts": {"HSE06": 5, "r²SCAN": 27}, "largest_force_ev_per_angstrom": 0.031, "relaxed_positions_of_atoms_that_moved_over_0.15_angstrom": {"Al2": [7.76, 8.81, 9.01], "Al7": [2.05, 7.37, 3.73], "Al10": [7.32, 11.78, 9.72], "Al12": [5.65, 10.52, 7.45], "Al14": [5.55, 2.51, 2.8], "La22": [7.99, 2.12, 6.79], "La23": [11.16, 7.48, 7.17], "La25": [10.6, 2.63, 10.46], "La26": [11.73, 0.97, 6.91], "La34": [8.04, 5.72, 9.37], "La36": [7.59, 8.23, 5.21], "La38": [5.72, 3.33, 10.79], "La39": [1.01, 8.57, 0.53], "La41": [10.74, 10.05, 9.85], "O43": [8.69, 1.68, 9.21], "O44": [8.71, 0.2, 2.64], "O46": [10.53, 2.93, 7.01], "O48": [9.57, 9.76, 4.57], "O51": [8.05, 3.0, 9.21], "O60": [1.79, 3.21, 5.18], "O61": [10.67, 8.28, 11.53], "O65": [6.17, 9.32, 0.73], "O70": [10.24, 7.92, 2.74], "O73": [4.49, 9.5, 8.33], "O74": [3.4, 7.08, 9.41], "O76": [2.34, 1.07, 1.6], "O78": [2.14, 8.05, 7.03], "O79": [4.69, 2.72, 1.32], "O80": [9.27, 7.94, 8.88], "O81": [8.17, 10.25, 9.95], "O82": [2.58, 0.69, 7.03], "O84": [6.65, 1.09, 11.19], "O88": [12.07, 3.89, 9.18], "O90": [7.1, 9.37, 7.38], "O91": [9.89, 2.69, 12.67], "O92": [7.48, 0.16, 5.2], "O93": [5.78, 5.0, 8.68], "O98": [-0.24, 10.04, 6.89], "O104": [3.67, 4.87, 6.83], "O105": [6.99, 3.45, 2.95], "Au106": [9.22, -1.18, 7.17]}}, {"charge": "+2", "unpaired_electrons": 1, "carriers": "on or beside the defect", "formation_energy_in_r2scan_ev": 0.79, "correction_included_in_hse06_ev": 0.94, "bonds_of_the_added_Au": "O at 2.10, O at 2.13, O at 2.21 Å", "atoms_with_most_spin": [{"atom": "Au106", "spin": 0.42}, {"atom": "O98", "spin": 0.36, "from_the_added_atom_angstrom": 2.2, "bonds": "Au at 2.21, La at 2.48, La at 2.51, La at 2.53, La at 2.74 Å"}], "other_minima": [{"uncorrected_energy_over_this_in_hse06_ev": 0.79, "unpaired_electrons": 1, "carriers": "some trapped elsewhere in the film"}], "unpaired_electrons_tried_in_either_method": [1], "starts": {"HSE06": 3, "r²SCAN": 27}, "largest_force_ev_per_angstrom": 0.009, "relaxed_positions_of_atoms_that_moved_over_0.15_angstrom": {"La26": [11.88, 1.12, 6.9], "La36": [7.58, 8.27, 5.35], "La39": [1.04, 8.66, 0.52], "La41": [10.72, 10.08, 9.73], "O43": [9.12, 0.55, 8.63], "O49": [9.14, 5.75, -0.56], "O51": [8.07, 3.14, 9.24], "O59": [9.78, 11.42, 0.09], "O60": [1.78, 3.16, 5.17], "O61": [10.7, 8.39, 11.53], "O70": [9.95, 8.17, 2.88], "O73": [4.36, 9.55, 8.34], "O78": [2.22, 8.01, 7.04], "O80": [9.3, 8.26, 8.32], "O82": [2.69, 0.77, 7.03], "O90": [6.81, 9.2, 7.37], "O98": [0.08, 10.06, 6.85], "Au106": [9.46, -0.72, 6.99]}}, {"charge": "+1", "unpaired_electrons": 0, "carriers": "on or beside the defect", "lowest_of_the_charges_tried_at_fermi_levels": "above 1.16 eV and below 2.81 eV", "formation_energy_in_r2scan_ev": 0.98, "correction_included_in_hse06_ev": 0.37, "bonds_of_the_added_Au": "O at 2.10, O at 2.22, La at 2.98, La at 3.09 Å", "unpaired_electrons_tried_in_either_method": [0, 2], "starts": {"HSE06": 2, "r²SCAN": 21}, "largest_force_ev_per_angstrom": 0.026, "relaxed_positions_of_atoms_that_moved_over_0.15_angstrom": {"Al20": [9.06, 0.21, 4.36], "La26": [11.82, 0.97, 6.87], "La36": [7.59, 8.28, 5.36], "La41": [10.76, 10.06, 9.66], "O43": [9.09, 0.64, 8.73], "O48": [9.72, 9.97, 4.97], "O49": [9.13, 5.77, -0.57], "O59": [9.8, 11.42, 0.06], "O60": [1.77, 3.18, 5.09], "O61": [10.71, 8.39, 11.5], "O63": [10.06, 1.46, 5.0], "O70": [9.93, 8.19, 2.9], "O80": [9.28, 8.29, 8.23], "O92": [7.52, 0.21, 5.16], "Au106": [9.32, -0.64, 7.08]}}, {"charge": "0", "unpaired_electrons": 1, "carriers": "on or beside the defect", "formation_energy_in_r2scan_ev": 3.27, "bonds_of_the_added_Au": "O at 2.42, Al at 2.87, La at 3.02, La at 3.05, La at 3.09, La at 3.23 Å", "atoms_with_most_spin": [{"atom": "Au106", "spin": 0.43}, {"atom": "O43", "spin": 0.16, "from_the_added_atom_angstrom": 2.4, "bonds": "Al at 1.77, La at 2.39, Au at 2.42, La at 2.54, La at 2.77 Å"}], "other_minima": [{"uncorrected_energy_over_this_in_hse06_ev": 0.05, "unpaired_electrons": 1}], "unpaired_electrons_tried_in_either_method": [1], "starts": {"HSE06": 2, "r²SCAN": 21}, "largest_force_ev_per_angstrom": 0.034, "relaxed_positions_of_atoms_that_moved_over_0.15_angstrom": {"La36": [7.64, 8.32, 5.39], "O43": [9.06, 0.91, 9.07], "O48": [9.67, 9.79, 4.64], "O63": [10.11, 1.34, 4.97], "O70": [10.24, 7.98, 2.71], "O80": [9.22, 8.17, 8.36], "O92": [7.53, 0.16, 5.18], "Au106": [9.11, -0.67, 7.24]}}, {"charge": "−1", "unpaired_electrons": 0, "carriers": "on or beside the defect", "lowest_of_the_charges_tried_at_fermi_levels": "above 2.81 eV", "formation_energy_in_r2scan_ev": 4.93, "correction_included_in_hse06_ev": -0.17, "bonds_of_the_added_Au": "Al at 2.90, La at 2.98, La at 2.99, Al at 3.00, La at 3.20, La at 3.32 Å", "unpaired_electrons_tried_in_either_method": [0], "starts": {"HSE06": 1, "r²SCAN": 20}, "largest_force_ev_per_angstrom": 0.029, "relaxed_positions_of_atoms_that_moved_over_0.15_angstrom": {"Al3": [3.65, 9.52, 10.06], "Al4": [2.17, 4.72, 5.53], "Al10": [7.54, 11.72, 9.83], "Al21": [1.94, 8.32, 8.56], "La22": [8.01, 2.18, 7.24], "La25": [10.7, 2.53, 10.38], "La26": [11.77, 0.91, 6.88], "La30": [2.63, 5.15, 9.7], "La31": [4.93, 7.32, 7.61], "La32": [2.66, 1.08, 9.32], "La34": [7.93, 5.71, 9.33], "La36": [7.64, 8.34, 5.4], "La41": [10.69, 10.13, 9.77], "O43": [9.01, 1.31, 9.33], "O44": [8.73, 0.24, 2.64], "O48": [9.53, 9.69, 4.41], "O51": [7.35, 3.54, 8.94], "O52": [4.19, -0.1, 10.53], "O58": [3.81, 9.01, 11.8], "O60": [1.63, 3.13, 4.88], "O63": [10.14, 1.25, 4.98], "O70": [10.32, 7.88, 2.67], "O74": [3.37, 7.64, 9.58], "O78": [2.64, 7.69, 7.0], "O79": [4.72, 2.75, 1.31], "O80": [9.21, 7.96, 8.59], "O81": [8.14, 10.06, 10.1], "O84": [6.78, 1.04, 11.28], "O88": [12.1, 4.07, 9.24], "O89": [1.54, 2.41, 10.97], "O92": [7.53, 0.14, 5.21], "O93": [5.06, 5.33, 8.61], "O98": [0.89, 9.49, 7.46], "O99": [1.83, 9.64, 9.89], "O100": [3.54, 5.22, -0.1], "O104": [3.4, 4.26, 6.65], "O105": [7.07, 3.43, 2.91], "Au106": [9.38, -0.85, 7.19]}}]}